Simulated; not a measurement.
{"formula": "Rb3Ac2PuTe6", "space_group": "C2/m", "property": "magnetic ground state among collinear orders", "method": {"name": "r²SCAN+rVV10", "program": "dft", "known_error": "On compounds of Ce, Yb and the actinides in our tests, it told rightly whether a magnet has a net moment or is an antiferromagnet in 29 of 41, and gave moments to 30 of 43 that have no magnetic order."}, "notes": ["The moments are spins alone, and a site's is that within a sphere whose radius is about 0.4 of its atom's shortest bond.", "The values with spin–orbit coupling rest on a further run, with no atom moved and the spins started along c. All the others leave it out. A small change in an actinide's spin doesn't show that the coupling matters little.", "A partly filled 5f shell has several states in r²SCAN, and a calculation can end in one that is up to 0.1 eV per atom above the lowest, with another gap and another ranking of the magnetic orders.", "The moments on plutonium are the spins alone, without the orbital moment, which opposes the spin and is usually as large or larger. The real moments on plutonium, and their order, may be quite different, or they may vanish. With five 5f electrons plutonium's real moment is about 1 μB at most, and with six it is zero, so a larger spin here doesn't mean a larger real moment.", "With moments on an open 5f shell, the gap in r²SCAN+rVV10 was typically one to two thirds of HSE06's in our tests, both without spin–orbit coupling, which may narrow them."], "caution": "Some of these results are doubtful; see the notes after them.", "structure": {"cell": {"a": 8.28, "b": 14.292, "c": 8.859, "beta": 108.14}, "sites": [["Rb", "2a", 0, 0, 0], ["Rb", "4g", 0, 0.33, 0], ["Ac", "4h", 0, 0.1662, 0.5], ["Pu", "2d", 0, 0.5, 0.5], ["Te", "4i", 0.2506, 0, 0.7134], ["Te", "8j", 0.2308, 0.3398, 0.712]], "relaxed_in": "r²SCAN+rVV10", "starting_structure": "a calculated one from the Alexandria database"}, "values": {"magnetic_order": "ferromagnetic", "kind_of_order_is_decided_in_this_method": false, "net_moment_μB_per_formula_unit": 5.0, "magnetisation_T": 0.12, "site_moments_μB": {"Pu": 4.99}, "with_spin_orbit": {"sizes_of_spin_moments_μB": {"Pu": 4.82}, "net_spin_moment_μB_per_formula_unit": 4.87}, "without_it_on_the_same_k_points": {"sizes_of_spin_moments_μB": {"Pu": 4.99}, "net_spin_moment_μB_per_formula_unit": 5.0}, "list_of_orders": [{"order": "spins opposed in all of the Pu–Pu pairs at 8.26 Å and all at 8.86 Å", "energy_meV_per_magnetic_atom": -0.4}, {"order": "spins opposed in none of the Pu–Pu pairs at 8.26 Å and all at 8.86 Å", "energy_meV_per_magnetic_atom": -0.3}, {"order": "spins opposed in all of the Pu–Pu pairs at 8.26 Å and none at 8.86 Å", "energy_meV_per_magnetic_atom": -0.3}, {"order": "parallel spins", "energy_meV_per_magnetic_atom": 0}]}, "ground_state": {"method": "r²SCAN+rVV10", "program": "dft", "energy_above_hull_meV_per_atom": 5}, "notes_on_the_results": {"notes": ["By their coarse meshes of k-points, the list's energies can be several meV off.", "The magnetic order is undecided, since the lowest states are too close to rank with confidence. One of them has opposed spins and no net moment, and the values are for another.", "No state is clearly lower than this one, of those found from six collinear starts. The list's distances and energies, per Pu, are from rougher runs with fewer k-points, on the structure relaxed from parallel spins. With the full k-points, and relaxed only where that promised a gain, the best other state lies 0.1 meV per Pu lower. That is so slight that parallel spins are shown by convention. The gap depends on the order: in r²SCAN+rVV10 and on the same k-points, another state, with opposed spins and no net moment, has a gap that is 0.09 eV wider. The list leaves out further states, from +1.9 up."]}}